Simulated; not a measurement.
{"formula": "CaAc2B10O19", "space_group": "C2", "property": "electric field gradients and quadrupole couplings", "method": {"name": "r²SCAN", "program": "dft", "known_error": "In our tests on 74 crystals, 83 quadrupole couplings of various elements lay typically 10% from the measured ones, and within 25% four times in five, though small ones can be far off."}, "notes": ["The gradients are for atoms at rest. Vzz is the tensor's principal value of largest size. A coupling is the size of eQVzz/h, for the isotope's tabulated quadrupole moment Q (Stone, IAEA, INDC(NDS)-0833, 2021). A site's number counts its element's sites in the structure's order.", "We haven't compared a gradient at Ac with measurement, so the known error doesn't cover it.", "The values leave out spin–orbit coupling.", "The remaining notes are on the crystal's structure and ground state.", "The gap in r²SCAN is typically 20 to 30% too narrow, by our tests."], "caution": "Some of these results are doubtful; see the notes after them.", "values": {"sites": {"Ca": {"Vzz_1e21_V_per_m2": -2.65, "asymmetry": 0.66, "isotope": "43Ca", "quadrupole_coupling_size_MHz": 2.61, "highest_NQR_line_MHz": 0.534}, "Ac": {"Vzz_1e21_V_per_m2": -20.4, "asymmetry": 0.49}, "B1": {"Vzz_1e21_V_per_m2": 2.64, "asymmetry": 0.07, "Vzz_axis": "at 88° to its shortest bond (to O)", "isotope": "11B", "quadrupole_coupling_size_MHz": 2.59, "highest_NQR_line_MHz": 1.29}, "B2": {"Vzz_1e21_V_per_m2": 0.45, "asymmetry": 0.51, "Vzz_axis": "towards a neighbouring O", "isotope": "11B", "quadrupole_coupling_size_MHz": 0.438, "highest_NQR_line_MHz": 0.228}, "B3": {"Vzz_1e21_V_per_m2": 0.41, "asymmetry": 0.39, "Vzz_axis": "at 79° to its shortest bond (to O)", "isotope": "11B", "quadrupole_coupling_size_MHz": 0.405, "highest_NQR_line_MHz": 0.208}, "B4": {"Vzz_1e21_V_per_m2": 0.77, "asymmetry": 0.05, "Vzz_axis": "towards a neighbouring O", "isotope": "11B", "quadrupole_coupling_size_MHz": 0.759, "highest_NQR_line_MHz": 0.379}, "B5": {"Vzz_1e21_V_per_m2": 2.48, "asymmetry": 0.49, "Vzz_axis": "at 89° to its shortest bond (to O)", "isotope": "11B", "quadrupole_coupling_size_MHz": 2.43, "highest_NQR_line_MHz": 1.26}, "O1": {"Vzz_1e21_V_per_m2": 9.99, "asymmetry": 0.41, "isotope": "17O", "quadrupole_coupling_size_MHz": 6.18, "highest_NQR_line_MHz": 1.8}, "O2": {"Vzz_1e21_V_per_m2": 8.49, "asymmetry": 0.68, "isotope": "17O", "quadrupole_coupling_size_MHz": 5.26, "highest_NQR_line_MHz": 1.47}, "O3": {"Vzz_1e21_V_per_m2": 8.94, "asymmetry": 0.84, "isotope": "17O", "quadrupole_coupling_size_MHz": 5.53, "highest_NQR_line_MHz": 1.5}, "O4": {"Vzz_1e21_V_per_m2": 7.67, "asymmetry": 0.45, "isotope": "17O", "quadrupole_coupling_size_MHz": 4.75, "highest_NQR_line_MHz": 1.37}, "O5": {"Vzz_1e21_V_per_m2": 7.42, "asymmetry": 0.25, "isotope": "17O", "quadrupole_coupling_size_MHz": 4.6, "highest_NQR_line_MHz": 1.36}, "O6": {"Vzz_1e21_V_per_m2": 8.24, "asymmetry": 0.26, "isotope": "17O", "quadrupole_coupling_size_MHz": 5.1, "highest_NQR_line_MHz": 1.51}, "O7": {"Vzz_1e21_V_per_m2": 8.5, "asymmetry": 0.45, "isotope": "17O", "quadrupole_coupling_size_MHz": 5.26, "highest_NQR_line_MHz": 1.52}, "O8": {"Vzz_1e21_V_per_m2": 8.4, "asymmetry": 0.77, "isotope": "17O", "quadrupole_coupling_size_MHz": 5.2, "highest_NQR_line_MHz": 1.43}, "O9": {"Vzz_1e21_V_per_m2": 4.88, "asymmetry": 0.96, "isotope": "17O", "quadrupole_coupling_size_MHz": 3.02, "highest_NQR_line_MHz": 0.804}, "O10": {"Vzz_1e21_V_per_m2": -8.47, "asymmetry": 0.94, "isotope": "17O", "quadrupole_coupling_size_MHz": 5.24, "highest_NQR_line_MHz": 1.4}}}, "structure": {"cell": {"a": 11.182, "b": 6.637, "c": 9.242, "beta": 91.17}, "sites": [["Ca", "2a", 0, -0.0056, 0], ["Ac", "4c", 0.1657, 0.8008, 0.6395], ["B", "4c", 0.036, 0.4783, 0.3352], ["B", "4c", 0.0619, 0.1112, 0.3723], ["B", "4c", 0.1178, 0.244, 0.7702], ["B", "4c", 0.1698, 0.7921, 0.2891], ["B", "4c", 0.2321, 0.7836, 0.0307], ["O", "2b", 0, 0.0394, 0.5], ["O", "4c", 0.0207, 0.0951, 0.7525], ["O", "4c", 0.0696, 0.6758, 0.3612], ["O", "4c", 0.0738, 0.4481, 0.7253], ["O", "4c", 0.105, 0.324, 0.3858], ["O", "4c", 0.1444, 0.8062, 0.1355], ["O", "4c", 0.1508, 0.2476, 0.9243], ["O", "4c", 0.1712, 0.9912, 0.3593], ["O", "4c", 0.196, 0.8056, 0.8932], ["O", "4c", 0.2192, 0.186, 0.6806]], "relaxed_in": "r²SCAN", "starting_structure": "a guess, made by putting other elements into another crystal's structure, and relaxing or resizing it with learned potentials"}, "ground_state": {"method": "r²SCAN", "program": "dft", "energy_above_hull_meV_per_atom": 0, "magnetic_order": "none"}, "notes_on_the_results": {"notes": ["By Löwdin's projections, B1's p orbital along the axis of Vzz holds 0.50 electrons, and the two across it 0.63 each on average; B4's p orbital along the axis of Vzz holds 0.56 electrons, and the two across it 0.60 each on average; B5's p orbital along the axis of Vzz holds 0.52 electrons, and the two across it 0.62 each on average. These counts move charge from anions to cations, so they compare only between sites with like neighbours, and to about 0.03 electron. In our tests an imbalance of under 0.2 electron followed the gradient poorly.", "Where the asymmetry is near 1, Vzz's sign and axis say little."]}, "run_times": {"this_property": ["r²SCAN single point with electric field gradients (32 atoms, 120 k-points): 18 s on 16 vCPUs (Intel Xeon).", "r²SCAN single point (32 atoms, 120 k-points): 36 s on 16 vCPUs (Intel Xeon).", "Together these used 14 vCPU-minutes."]}}